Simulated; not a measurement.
{"formula": "ScAlTeO6", "space_group": "P-31c", "property": "point defect", "of": {"defect": "F on O's site"}, "method": {"name": "HSE06 supercell at one k-point, with the atoms held where r²SCAN left them after a search in PBEsol, and corrected for its size", "program": "VASP 6.6.1, with our DFT code for the band gap and the permittivities, and pydefect 0.10.1 for the correction"}, "notes": ["Charges from +1 to −1 were calculated, in a supercell of 72 atoms whose images lie 9.9 Å apart. There, at one mean-value k-point, away from Γ, VASP relaxed eleven defect structures with PBEsol, and then, with r²SCAN, the best at each charge that the defect held. A relaxation stops, often at its first step in the second functional, once it is predicted to gain under 4 meV more in the first or 8 meV in the second, and that gain is counted. One that runs out of steps may have up to 50 meV left. The size correction (after Kumagai and Oba) uses a static permittivity of 13.3 to 13.4 by axis.", "VASP then ran HSE06 on three of the defect's structures and on the perfect cell, with the atoms held. Those are the states that were stable in r²SCAN or might become so, and the hybrid hasn't tested any other charge. The valence-band top is the perfect cell's highest level, moved by r²SCAN's step from its k-point to the true top, and the gap of 5.3 eV is HSE06's by our DFT code. These values leave out spin–orbit coupling, which hardly changes the ground state's gap.", "Only the nearest neighbours are listed, so longer bonds may be left out.", "The remaining notes are on the crystal's structure and ground state.", "The gap in r²SCAN is typically 20 to 30% too narrow, by our tests."], "caution": "Some of these results are doubtful; see the notes after them.", "structure": {"cell": {"a": 4.957, "c": 9.149}, "sites": [["Sc", "2b", 0, 0, 0], ["Al", "2c", "1/3", "2/3", 0.25], ["Te", "2d", "2/3", "1/3", 0.25], ["O", "12i", 0.0026, 0.355, 0.1361]], "relaxed_in": "r²SCAN", "starting_structure": "a calculated one from the Alexandria database"}, "values": {"host_band_gap_eV": 5.29, "stable_charges": [1, -1], "transition_levels": [{"charges": "+1/-1", "above_valence_band_eV": 3.57, "below_conduction_band_eV": 1.73}]}, "ground_state": {"method": "r²SCAN", "program": "our DFT code", "energy_above_hull_meV_per_atom": 24, "magnetic_order": "none"}, "notes_on_the_results": {"notes": ["As the Fermi level rises through the gap, the defect's charge goes from +1 to −1. (+1/−1) lies 3.57 eV above the valence-band top and 1.73 eV below the conduction-band bottom. It takes more than one electron at once (negative U), and there the charge 0 lies 0.12 eV higher.", "Counting from the valence-band top, the study from r²SCAN's energies, in the same gap, has (+1/−1) at 3.60 eV.", "At a charge of +1, it has 1 Al at 1.97 Å, 1 Te at 2.11 Å and 1 Sc at 2.31 Å, where O had 1 Al at 1.90 Å, 1 Te at 1.92 Å and 1 Sc at 2.15 Å. At a charge of −1, it has 1 Al at 1.91 Å, 1 Sc at 2.06 Å and 1 Te at 2.49 Å, where O had 1 Al at 1.90 Å, 1 Te at 1.92 Å and 1 Sc at 2.15 Å, and lies 0.6 Å off the site.", "HSE06 often makes so wide a gap too narrow, by a few tenths of an eV or, in the widest, by over 2 eV, so levels may lie further from one edge or both than is given, and one just inside the true gap may be missed."], "on_the_method": {"known_error": "Twenty donors' levels were 0.13 eV from measured ones on average, but the eight deeper than 0.1 eV were 0.3 off and the worst 1.2."}}, "run_times": {"this_property": ["Our DFT code, r²SCAN single point (18 atoms, 75 k-points): 7 s on 4 vCPUs (AMD EPYC).", "Our DFT code, HSE06 single point with band energies (18 atoms, 32 k-points, bands at 3 k-points): 35 s on 16 vCPUs (AMD EPYC).", "Our DFT code, r²SCAN single point with band energies (18 atoms, 144 k-points, bands at 4 k-points): 12 s on 4 vCPUs (AMD EPYC).", "Our DFT code, r²SCAN DFPT Γ-point phonons, permittivity and Born charges with their ground state (18 atoms, 75 k-points, further k-points of its own for the field's response): 35 s on 16 vCPUs (AMD EPYC).", "pydefect, finite-size charge corrections, 12 runs: 1 to 3 s each on 4 vCPUs (AMD EPYC), summing to 25 s.", "Its runs, timed or not, include those on the perfect crystal, and the semilocal search for the defect's structures."]}}